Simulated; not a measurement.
{"formula": "GdVO4", "space_group": "I4_1/a", "property": "core-level shift in X-ray photoemission", "of": {"line": "O 1s", "reference": "IrO₂, in space group 136"}, "method": {"name": "r²SCAN without spin–orbit coupling, with a core electron taken out of one atom in a supercell of 96 atoms, and the valence electrons relaxed (ΔSCF). Our own script subtracts the reference crystal's result", "program": "VASP 6.6.1, with our DFT code and pydefect 0.10.1 for a charged supercell's images", "known_error": "Our only tests on magnets were ten lines of Fe, Co, Ni, NiO, Co₃Sn₂S₂, CuBi₂O₄ and VN (to which r²SCAN gives moments), of which divalent Cu's lay 1.5 eV below the measured one, and the others from 0.7 below to 0.4 above, while in ionic oxides without moments most lines were about 1 eV too high."}, "notes": ["The spins were started in the crystal's antiferromagnetic order. The reference, IrO₂, is calculated with no moments allowed, so any shift includes what the moments themselves do.", "The hole leaves the supercell charged. The screening part includes a correction of +0.37 eV for its periodic images, with the electrons' permittivity of 4.9 to 5.4 that our DFT code gives in PBEsol+U.", "Counted from the valence band's top, as the known error's measurements of such crystals are too, a shift tells as much of that top as of the atom's charge. Counted from the Fermi level, as most spectra are, the line would lie higher by up to that top's real distance from the conduction band. The top is r²SCAN's, whose error differs between kinds of state, so a small shift between two crystals with unlike tops may be the functional's.", "The f states of Gd are treated as ordinary bands, without spin–orbit coupling or a correction for their correlation. If they lie at the valence band's top, the energy, which is counted from there, is less sure than usual.", "A positive shift is a higher binding energy than the reference's. The initial-state part is from the level's depth in the ground state, and the screening part is positive where the hole is screened less well than in the reference. Satellites, vibrations and surfaces are left out.", "The level's depth is from the crystal's own cell, and the screening part from two runs of the supercell with the same settings, with the hole and without. There the hole's atom is a species of its own, and the others may have softer PAW files.", "The reference was calculated at its measured structure.", "The remaining notes are on the crystal's structure and ground state.", "In a wide-gap oxide of Ti, V, Nb, Ta, Mo or W, the gap in r²SCAN is typically 0 to 15% below the measured edge of absorption, by our tests.", "r²SCAN can choose the wrong magnetic order, or give one to a crystal that really has none."], "values": {"binding_energy_from_the_valence_band_top_eV": 527.76, "binding_energy_shift_eV": -2.24, "initial_state_part_eV": -3.38, "screening_part_eV": 1.14, "counted_from": "the valence band's top", "reference_counted_from": "the Fermi level"}, "structure": {"origin_choice": 2, "cell": {"a": 5.071, "c": 11.372}, "sites": [["Gd", "4a", 0, 0.25, 0.125], ["V", "4b", 0, 0.25, 0.625], ["O", "16f", 0.1408, 0.0016, 0.2952]], "relaxed_in": "r²SCAN", "starting_structure": "a guess, made by putting other elements into a known structure and scaling its cell"}, "ground_state": {"method": "r²SCAN", "program": "our DFT code", "energy_above_hull_meV_per_atom": 22, "magnetic_order": "antiferromagnetic"}, "notes_on_the_results": {"notes": ["The remaining notes are on the crystal's structure and ground state.", "The crystal's relaxation began in space group C2/c with 12 atoms in the primitive cell, and ended within 0.03 Å of the higher symmetry of space group I4_1/a.", "The crystal lies 22 meV per atom above another structure of this formula, a measured one (COD 1527824) in space group I4_1/amd."]}, "run_times": {"this_property": ["Our DFT code, PBEsol+U DFPT permittivity and Born charges with their ground state (12 atoms, 75 k-points, 144-point k-mesh for the field's response in a reduced basis, spin-polarised): 85 s on 16 vCPUs (AMD EPYC).", "pydefect, image-charge correction: 1 s on 4 vCPUs (AMD EPYC).", "Its runs, timed or not, include those on its reference."]}}